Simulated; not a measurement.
{"material": "amorphous SiO₂/largely crystalline HfO₂ with an oxide layer of 50% Ca and 50% Sn", "family": "dipole layers between amorphous silica and largely crystalline hafnia", "design": {"dopant": "Sn", "codopant": "Ca", "share": 50}, "added_cations_1e14_per_cm2": {"Ca": 3.63, "Sn": 3.63}, "method": "Learned potentials made this structure. NEP89 quenched the two films, and PET-MAD relaxed them, and then, with every mass set to 25 u, melted the middle of the stack at 5000 K, held it at 3200 K for 4.5 ps, cooled it to 1400 K in 9 ps and then to 100 K, and relaxed it. r²SCAN at 500 eV (PAW, Γ point, dipole correction) then relaxed it for up to 12 steps, towards 0.12 eV/Å. Atoms tagged 0 stayed where the potentials put them, and those tagged 2 moved as one body. The undoped stacks' and crystalline oxides' values were calculated beforehand in the DFT code, with the same PAW files. A threshold shift is the vacuum step of a blank, which is the same stack with a layer of HfO₂, less this stack's.", "check_against_measurements": "This method missed its check: for six elements, differences between mean shifts were 0.32 V off, where 0.25 was allowed and predicting no change gives 0.44. That supports a large change's direction, and not its size. The other quantities are unchecked. No measured shift was compared for Ca. No measured shift was compared for Sn.", "limits": "There is no silicon channel, gate metal or fixed charge, and the layer was put at the interface by hand. The potentials have no explicit long-range electrostatics. PET-MAD's energies favour large dipoles more than r²SCAN's do, so it probably exaggerates differences between layers. The slab's free faces can set its gap. The melt's height is fixed by an assumed volume for each oxide, which the added thickness mostly repeats.", "note": "This is one small glass. Its step scatters from glass to glass by 0.6 to 1.2 V, depending on the layer, so only the mean of many is a prediction. A state's shares are as the DFT code divides it among the atoms, and another division would give other shares.", "zero_of_the_shifts": "The blank only adds HfO₂ to HfO₂, which should shift nothing, yet its vacuum step lies 0.26 ± 0.05 V from that of the stack with no layer, for an unknown cause. So the zero of these shifts is unsure by about that much, and those from the blank were mostly more negative than the measured ones.", "threshold_shift_of_all_cells_V": {"mean": -0.522, "standard_error": 0.074, "cells": 123, "mean_from_the_stack_with_no_layer": -0.273}, "r2SCAN": {"vacuum_step_hafnia_less_silica_eV": -1.409, "slab_gap_eV": 0.762, "highest_filled_state_shares": {"O": 0.93, "Si": 0.04, "Hf": 0.0, "Ca": 0.02, "Sn": 0.0}, "lowest_empty_state_shares": {"O": 0.53, "Si": 0.05, "Hf": 0.0, "Ca": 0.0, "Sn": 0.42}, "threshold_shift_V": -0.161, "largest_force_left_eV_per_angstrom": 2.599, "dopants": {"Ca": {"effective_coordination_number": 4.88, "oxygen_bond_angstrom": 2.351, "share_of_its_oxygens_on_Si": 0.67, "share_of_its_oxygens_on_Hf": 0.47}, "Sn": {"effective_coordination_number": 4.7, "oxygen_bond_angstrom": 2.017, "share_of_its_oxygens_on_Si": 0.56, "share_of_its_oxygens_on_Hf": 0.56}}, "Si_O_Si_bridges": 39, "oxygens_on_one_Si": 18, "O_O_bonds": 0}, "structure_from_the_learned_potentials": {"cell_angstrom": [10.5, 10.5, 29.0], "elements": "O Si Si O O Si Si O O Si O O O O O O Si Si O O O O O Si O O O O O Si O O Si Si Si O O O O O Si O Si O O Si O Si O O O O O O Si Si Si O Si O Si O O O O O Si Si Si O O O O O O O Hf O O Hf Hf O Hf O Hf O O Hf O O O Hf O O Hf O Hf O O Hf O O O O Hf O O O Hf Hf O O O Hf O Hf O Hf O O O Hf O Hf O Hf O O O Hf O O Hf O O Hf O Hf O O O Hf O O Ca O Ca O O Sn O Sn O O Ca O O O Sn Sn O O O Ca", "tags": "01110110100100100000110011110000010110001101001101000110001101001101100012212112121121211212222111121122221221122221211121122112121112212211212211111111111111111111", "positions_angstrom": [[3.617, 1.126, 7.39], [1.384, 3.968, 14.673], [6.756, 1.674, 11.036], [7.713, 0.822, 10.021], [2.63, 7.328, 5.564], [5.891, 6.16, 12.606], [5.124, 0.933, 16.353], [6.095, 4.151, 5.801], [5.893, 4.611, 12.847], [1.507, 3.139, 6.186], [9.418, 0.23, 6.017], [1.903, 8.288, 9.973], [2.141, 4.634, 5.947], [0.182, 6.115, 6.009], [6.152, 2.907, 10.166], [10.441, 2.784, 5.854], [6.279, 2.517, 5.991], [1.749, 6.162, 6.34], [7.219, 9.412, 6.869], [8.988, 1.961, 7.94], [4.047, 9.723, 13.167], [7.565, 2.08, 12.357], [2.459, 2.173, 5.29], [8.832, 9.543, 6.97], [4.372, 8.906, 10.724], [6.486, 9.104, 12.184], [8.376, 7.793, 10.681], [2.387, 7.161, 12.375], [9.32, 8.074, 6.574], [2.61, 7.685, 8.659], [4.846, 8.746, 6.33], [6.202, 2.205, 7.59], [6.778, 5.261, 6.791], [10.321, 9.327, 13.539], [9.443, 6.507, 6.945], [10.338, 1.247, 10.142], [5.412, 0.809, 11.468], [1.699, 2.822, 7.781], [9.465, 6.393, 8.577], [7.808, 2.2, 5.539], [1.284, 7.805, 11.388], [5.569, 6.611, 11.063], [3.26, 8.761, 6.107], [0.157, 6.734, 11.014], [5.09, 1.649, 5.274], [9.194, 1.832, 6.316], [2.796, 1.614, 9.844], [7.806, 8.179, 12.138], [9.324, 9.931, 8.469], [8.625, 5.099, 10.778], [3.969, 6.852, 8.973], [2.619, 8.9, 7.585], [6.53, 4.688, 8.291], [0.744, 9.155, 12.192], [5.054, 9.807, 11.892], [3.077, 2.262, 8.417], [6.088, 8.315, 7.236], [6.265, 6.781, 6.746], [9.24, 6.422, 10.215], [2.633, 3.926, 13.716], [3.602, 1.123, 5.759], [0.491, 2.085, 17.86], [8.343, 5.433, 6.446], [1.749, 6.509, 7.947], [1.527, 2.581, 15.675], [0.189, 8.178, 14.597], [5.746, 3.326, 8.668], [9.114, 0.895, 9.191], [5.026, 7.633, 9.953], [5.972, 8.356, 8.869], [3.092, 10.142, 5.257], [4.138, 3.494, 8.517], [7.42, 6.784, 12.91], [0.262, 7.905, 21.72], [0.311, 9.656, 23.675], [8.669, 9.788, 16.374], [1.677, 9.654, 22.2], [9.494, 4.525, 18.029], [5.921, 1.204, 15.016], [6.925, 2.647, 22.218], [0.326, 7.719, 19.651], [5.514, 0.902, 21.73], [9.231, 4.32, 15.93], [4.249, 9.624, 19.374], [9.517, 4.398, 23.31], [9.158, 8.231, 18.572], [8.369, 9.652, 23.74], [0.438, 4.534, 19.477], [2.027, 4.526, 18.166], [8.037, 4.397, 21.932], [2.8, 7.86, 15.679], [6.925, 6.148, 22.218], [3.112, 9.652, 23.734], [8.371, 6.152, 23.74], [1.676, 2.653, 22.197], [7.562, 4.574, 15.087], [5.183, 7.722, 19.491], [6.116, 0.692, 17.733], [8.842, 6.582, 16.492], [6.929, 9.649, 22.214], [1.303, 9.507, 20.008], [6.725, 9.814, 20.06], [5.555, 2.648, 23.69], [5.51, 4.397, 21.732], [1.675, 6.154, 22.2], [2.791, 7.904, 21.916], [9.213, 0.379, 19.081], [8.04, 7.899, 21.926], [9.515, 7.9, 23.31], [5.578, 4.365, 19.516], [6.831, 6.189, 20.148], [5.511, 7.893, 21.731], [8.37, 2.647, 23.743], [9.518, 0.901, 23.309], [5.556, 6.146, 23.691], [2.603, 2.624, 17.729], [0.26, 4.403, 21.718], [0.562, 0.871, 19.493], [10.35, 0.324, 14.17], [6.693, 4.914, 17.931], [0.313, 2.653, 23.676], [5.236, 0.98, 19.625], [10.303, 4.006, 14.173], [4.258, 4.401, 23.312], [5.555, 9.65, 23.681], [2.722, 6.103, 16.912], [1.54, 6.172, 20.111], [2.794, 0.902, 21.914], [4.366, 5.888, 19.659], [4.259, 7.9, 23.312], [4.141, 10.134, 16.4], [8.97, 2.271, 15.84], [2.851, 9.378, 17.655], [2.79, 4.406, 21.916], [0.311, 6.152, 23.676], [7.776, 9.798, 18.279], [0.265, 0.907, 21.718], [4.26, 0.9, 23.31], [4.229, 2.77, 19.144], [0.879, 9.952, 16.855], [8.042, 0.9, 21.923], [8.147, 6.223, 18.514], [3.113, 2.653, 23.727], [3.113, 6.155, 23.731], [6.264, 6.221, 15.947], [2.539, 0.778, 18.523], [7.912, 0.847, 14.241], [8.774, 9.134, 13.041], [5.026, 6.918, 13.784], [0.062, 1.143, 16.084], [9.572, 6.1, 19.941], [3.365, 7.99, 13.851], [4.246, 5.224, 16.164], [4.166, 2.248, 16.524], [4.704, 3.511, 14.481], [1.085, 7.545, 17.718], [6.644, 7.86, 18.048], [6.583, 2.56, 20.138], [10.054, 8.254, 16.488], [1.444, 1.472, 11.322], [3.726, 7.601, 18.019], [1.265, 2.721, 20.121], [1.272, 5.238, 15.726], [8.234, 4.231, 12.733]]}, "structure_after_r2SCAN": {"cell_angstrom": [10.5, 10.5, 29.0], "elements": "O Si Si O O Si Si O O Si O O O O O O Si Si O O O O O Si O O O O O Si O O Si Si Si O O O O O Si O Si O O Si O Si O O O O O O Si Si Si O Si O Si O O O O O Si Si Si O O O O O O O Hf O O Hf Hf O Hf O Hf O O Hf O O O Hf O O Hf O Hf O O Hf O O O O Hf O O O Hf Hf O O O Hf O Hf O Hf O O O Hf O Hf O Hf O O O Hf O O Hf O O Hf O Hf O O O Hf O O Ca O Ca O O Sn O Sn O O Ca O O O Sn Sn O O O Ca", "tags": "01110110100100100000110011110000010110001101001101000110001101001101100012212112121121211212222111121122221221122221211121122112121112212211212211111111111111111111", "positions_angstrom": [[3.617, 1.126, 7.39], [1.19, 2.896, 14.168], [6.685, 1.617, 10.967], [7.67, 0.784, 9.971], [2.63, 7.328, 5.564], [5.796, 6.113, 12.57], [5.144, 0.008, 15.848], [6.095, 4.151, 5.801], [5.71, 4.553, 12.727], [1.507, 3.139, 6.186], [9.418, 0.23, 6.017], [1.891, 8.336, 9.915], [2.141, 4.634, 5.947], [0.182, 6.115, 6.009], [6.156, 2.918, 10.16], [10.441, 2.784, 5.854], [6.279, 2.517, 5.991], [1.749, 6.162, 6.34], [7.219, 9.412, 6.869], [8.988, 1.961, 7.94], [3.962, 9.778, 13.026], [7.451, 2.008, 12.307], [2.459, 2.173, 5.29], [8.832, 9.543, 6.97], [4.314, 8.937, 10.621], [6.445, 9.01, 12.06], [8.334, 7.603, 10.574], [2.544, 7.311, 12.36], [9.32, 8.074, 6.574], [2.61, 7.685, 8.659], [4.846, 8.746, 6.33], [6.202, 2.205, 7.59], [6.778, 5.261, 6.791], [10.324, 9.1, 13.289], [9.443, 6.507, 6.945], [10.204, 1.258, 10.291], [5.34, 0.775, 11.339], [1.699, 2.822, 7.781], [9.465, 6.393, 8.577], [7.808, 2.2, 5.539], [1.412, 7.815, 11.357], [5.509, 6.612, 11.046], [3.26, 8.761, 6.107], [0.231, 6.761, 11.062], [5.09, 1.649, 5.274], [9.194, 1.832, 6.316], [2.791, 1.594, 9.896], [7.73, 8.022, 12.0], [9.324, 9.931, 8.469], [8.936, 4.908, 10.686], [3.969, 6.852, 8.973], [2.619, 8.9, 7.585], [6.53, 4.688, 8.291], [0.816, 9.278, 11.961], [5.021, 9.77, 11.813], [3.077, 2.262, 8.417], [6.088, 8.315, 7.236], [6.265, 6.781, 6.746], [9.373, 6.348, 10.198], [1.994, 2.34, 12.66], [3.602, 1.123, 5.759], [0.672, 1.272, 17.507], [8.343, 5.433, 6.446], [1.749, 6.509, 7.947], [1.52, 1.74, 15.273], [0.197, 7.804, 14.151], [5.746, 3.326, 8.668], [9.049, 0.872, 9.155], [5.004, 7.646, 9.928], [5.972, 8.356, 8.869], [3.092, 10.142, 5.257], [4.138, 3.494, 8.517], [7.389, 6.625, 12.799], [0.413, 7.035, 21.248], [0.461, 8.786, 23.203], [8.891, 9.122, 15.967], [1.827, 8.784, 21.728], [9.611, 3.728, 17.634], [6.028, 0.344, 14.575], [7.076, 1.778, 21.747], [0.465, 6.856, 19.239], [5.665, 0.033, 21.258], [9.007, 3.492, 15.657], [4.35, 8.606, 18.908], [9.668, 3.529, 22.839], [9.32, 7.434, 18.118], [8.52, 8.782, 23.268], [0.593, 3.682, 19.05], [2.067, 3.737, 17.535], [8.187, 3.528, 21.46], [2.506, 7.248, 15.379], [7.076, 5.279, 21.746], [3.263, 8.783, 23.262], [8.522, 5.282, 23.268], [1.827, 1.784, 21.725], [7.357, 3.803, 14.755], [5.327, 6.75, 19.042], [6.054, -0.271, 17.238], [9.076, 5.784, 16.029], [7.079, 8.78, 21.742], [1.514, 8.622, 19.502], [6.834, 9.002, 19.581], [5.706, 1.778, 23.219], [5.66, 3.527, 21.26], [1.826, 5.285, 21.728], [2.942, 7.035, 21.444], [9.399, -0.423, 18.585], [8.19, 7.03, 21.455], [9.666, 7.031, 22.838], [5.708, 3.526, 19.072], [6.976, 5.379, 19.66], [5.662, 7.024, 21.26], [8.521, 1.778, 23.272], [9.668, 0.031, 22.837], [5.707, 5.276, 23.219], [2.751, 1.793, 17.28], [0.41, 3.533, 21.247], [0.76, -0.011, 19.09], [10.403, 0.052, 13.963], [6.846, 4.128, 17.482], [0.463, 1.784, 23.204], [5.207, 0.127, 19.169], [10.065, 3.128, 13.894], [4.409, 3.532, 22.84], [5.705, 8.78, 23.209], [2.77, 5.257, 16.284], [1.69, 5.302, 19.614], [2.944, 0.032, 21.442], [4.454, 4.99, 19.219], [4.409, 7.031, 22.84], [4.12, 9.176, 15.719], [8.856, 1.518, 15.816], [2.955, 8.398, 17.315], [2.94, 3.536, 21.444], [0.462, 5.282, 23.205], [7.881, 8.972, 17.898], [0.415, 0.038, 21.246], [4.41, 0.031, 22.839], [4.342, 2.012, 18.592], [0.999, 9.169, 16.664], [8.193, 0.03, 21.452], [8.319, 5.433, 18.114], [3.264, 1.783, 23.255], [3.264, 5.285, 23.26], [6.218, 5.635, 15.711], [2.899, -0.06, 18.111], [8.03, 0.513, 13.92], [8.786, 8.998, 12.767], [5.091, 6.911, 13.8], [-0.109, 0.283, 15.995], [9.712, 5.269, 19.533], [3.51, 8.068, 13.954], [4.383, 4.375, 15.648], [4.186, 1.334, 15.955], [5.085, 2.81, 14.207], [1.247, 6.655, 17.305], [6.83, 7.023, 17.586], [6.61, 1.667, 19.624], [10.243, 7.497, 16.103], [1.373, 1.205, 11.112], [4.034, 6.653, 17.325], [1.513, 1.88, 19.63], [1.746, 4.337, 14.731], [8.115, 4.137, 12.56]]}, "run_times": ["melt and quench of 2 cells with the learned potential PET-MAD, 64 runs (164 atoms): 2,916 to 5,098 s each on 4 vCPUs (AMD EPYC, Intel Xeon).", "r²SCAN relaxation, 128 runs (164 atoms): 119 to 1,020 s each on 16 vCPUs (AMD EPYC, Intel Xeon).", "HSE06 single point, 2 runs (164 atoms): 821 to 843 s each on 16 vCPUs (Intel Xeon)."]}